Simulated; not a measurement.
{"formula": "CuC4N2H4Cl2", "space_group": "C2/m", "property": "orbital make-up of the electronic states", "method": {"name": "r²SCAN+rVV10, with Löwdin's projections of the states", "program": "our DFT code", "known_error": "In our tests on 61 crystals, our DFT code and VASP agreed within 0.05 eV on a centre and 1 point on a share nine times in ten, but another choice of orbitals often changes a share by 10 to 60% of itself, and typically moves a centre by 0.1 eV, or by 0.3 for an early metal's d and 0.7 for a metal's p."}, "notes": ["Our DFT code projects the states on free atoms' orbitals, made orthogonal by Löwdin's method, and our own script averages over energy, so counts and shares are approximate.", "A shell's centre is the mean energy of the middle 80% of its filled states, over all its element's atoms, and its marks are the means around their 10% and 90% points. Its count includes its share of the bonds, so a formally empty shell has one too.", "What a shell has below the lowest energy that is counted, as in the 2s bands of N, O and F, is left out, so its count can be short.", "Energies are from the valence-band top, and states are counted down to −12 eV. A shell may have gaps between its marks, so its centre is a mean and needn't be a level. Weight in a distant band can pull a mark far out, and the centre too.", "The shares of the highest filled and the lowest empty state are means over any states that are degenerate with them. Those within 0.3 eV can differ, since a flatter band nearby can outweigh that state.", "The rest of the states lies in shells that aren't named, such as most elements' outer s, or in no orbital, as between the atoms. Most metals' empty p shells aren't projected on, so their neighbours' counts and shares take in part of that weight.", "The remaining notes are on the crystal's structure and ground state.", "r²SCAN binds monovalent Cu in halides too weakly against divalent Cu and the metal, by 0.3 to 0.5 eV for each Cu atom in our tests against measurement. So it makes the real CuCl, CuBr and CuI unstable, and halides with less Cu too stable.", "Without a U, the gap in r²SCAN+rVV10 of a compound with moments on an open d shell can be several times too narrow.", "r²SCAN+rVV10 can choose the wrong magnetic order, or give one to a crystal that really has none."], "structure": {"cell": {"a": 11.844, "b": 6.785, "c": 3.653, "beta": 96.85}, "sites": [["Cu", "2a", 0, 0, 0], ["C", "8j", 0.0922, 0.3979, 0.9353], ["N", "4g", 0, 0.2964, 0], ["H", "8j", 0.1664, 0.316, 0.8782], ["Cl", "4i", 0.1523, 0, 0.4487]], "relaxed_in": "r²SCAN+rVV10", "starting_structure": "a measured one from the Crystallography Open Database"}, "values": {"filled_shells": {"Cu 3d": {"electrons_per_atom": 9.3, "centre_eV": -2.16, "lower_mark_eV": -4.0, "upper_mark_eV": -0.6}, "C 2p": {"electrons_per_atom": 2.4, "centre_eV": -5.52, "lower_mark_eV": -8.8, "upper_mark_eV": -2.0}, "N 2p": {"electrons_per_atom": 3.2, "centre_eV": -5.28, "lower_mark_eV": -8.7, "upper_mark_eV": -2.3}, "H 1s": {"electrons_per_atom": 0.6, "centre_eV": -6.31, "lower_mark_eV": -8.7, "upper_mark_eV": -4.1}, "Cl 3p": {"electrons_per_atom": 5.6, "centre_eV": -1.8, "lower_mark_eV": -3.6, "upper_mark_eV": -0.6}}, "shares_within_0.3_eV_of_the_valence_band_top_percent": {"Cl 3p": 45, "Cu 3d": 36, "N 2p": 10, "C 2p": 3, "H 1s": 1, "the rest": 5}, "shares_within_0.3_eV_of_the_conduction_band_bottom_percent": {"Cu 3d": 52, "Cl 3p": 23, "N 2p": 13, "C 2p": 3, "H 1s": 1, "the rest": 7}, "shares_of_the_highest_filled_state_percent": {"Cl 3p": 50, "Cu 3d": 28, "N 2p": 12, "C 2p": 4, "H 1s": 1, "the rest": 5}, "shares_of_the_lowest_empty_state_percent": {"Cu 3d": 51, "Cl 3p": 23, "N 2p": 14, "C 2p": 4, "H 1s": 1, "the rest": 7}}, "ground_state": {"method": "r²SCAN+rVV10", "program": "our DFT code", "energy_above_hull_meV_per_atom": 218, "magnetic_order": "antiferromagnetic"}, "run_times": {"this_property": ["Our DFT code, r²SCAN+rVV10 single point with density of states (26 atoms, 100 k-points, 900-point k-mesh for the density of states, spin-polarised): 81 s on 16 vCPUs (AMD EPYC)."]}}